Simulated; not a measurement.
{"series": "Pd adatoms at steps of Zr", "what_changes": "the step", "about": "These values are gathered from the members' own records, and the series may have further members that aren't given here. A pair of members is compared in the methods that have both. The methods disagree on it if two put it in opposite orders, each by more than any stated margin, and it's otherwise too close to tell if one is within that margin. Signs are counted likewise. A percentage is null where the mean size is within the margin. Agreement between methods doesn't show that they're right.", "quantities": [{"quantity": "barrier for hopping along the step's foot, in eV", "methods_and_checks": ["Plane-wave PAW in the DFT code. Sites and paths were searched on a learned potential that was corrected to each member's first method, and were converged in every semilocal one, while any hybrid's values are single points. The steps lie only four to six rows apart, and wider terraces weren't tried. That, the slab's thinness and its k-mesh can each move a small value by a large part of itself. A barrier for hopping is the highest saddle on the lowest route that was found from the adatom's lowest site to a copy of it, less that site's energy. Against 5 measured barriers along steps, r²SCAN+rVV10's median error is 35% (0.27 eV), and against 10 measured Ehrlich–Schwoebel barriers it is 0.15 eV (120% of their mean size), with 0.68 eV the worst. PBEsol's are 39% and 136%, and RPBE's 30% and 98%. Always guessing the median measured value would err by 18% and 0.05 eV (44%), so both miss our marks. It was noticed afterwards that one measured descent probably counts from a trap at the step's brink. Counted so, r²SCAN+rVV10's median error falls to 0.10 eV (85%), which still misses. Real steps have kinks, at which descent can be easier."], "members": [{"member": "a B step (with a triangular microfacet) of Zr(0001)", "note": "Its own record lists a doubt.", "PBEsol": 0.082, "r²SCAN+rVV10": 0.097, "RPBE": 0.1}, {"member": "an A step (with a square microfacet) of Zr(0001)", "note": "Its own record lists a doubt.", "PBEsol": 0.4, "r²SCAN+rVV10": 0.433, "RPBE": 0.371}], "agreement": {"margin": 0.02, "all methods": {"on_each_member's_sign": {"agree": 2, "disagree": 0}, "on_each_pair's_order": {"agree": 1, "disagree": 0}}, "r²SCAN+rVV10 against PBEsol": {"on_each_member's_sign": {"agree": 2, "disagree": 0}, "on_each_pair's_order": {"agree": 1, "disagree": 0}, "mean_difference": 0.024, "mean_absolute_difference_as_percent_of_the_mean_size": 10.0, "mean_absolute_difference_in_changes_between_members_as_percent_of_their_mean_size": 5.7}, "RPBE against PBEsol": {"on_each_member's_sign": {"agree": 2, "disagree": 0}, "on_each_pair's_order": {"agree": 1, "disagree": 0}, "mean_difference": -0.0055, "mean_absolute_difference_as_percent_of_the_mean_size": 9.8, "mean_absolute_difference_in_changes_between_members_as_percent_of_their_mean_size": 14.8}}}, {"quantity": "Ehrlich–Schwoebel barrier, by a hop, in eV", "methods_and_checks": ["Plane-wave PAW in the DFT code. Sites and paths were searched on a learned potential that was corrected to each member's first method, and were converged in every semilocal one, while any hybrid's values are single points. The steps lie only four to six rows apart, and wider terraces weren't tried. That, the slab's thinness and its k-mesh can each move a small value by a large part of itself. An Ehrlich–Schwoebel barrier is the descent's saddle less that of the terrace's hop. Against 5 measured barriers along steps, r²SCAN+rVV10's median error is 35% (0.27 eV), and against 10 measured Ehrlich–Schwoebel barriers it is 0.15 eV (120% of their mean size), with 0.68 eV the worst. PBEsol's are 39% and 136%, and RPBE's 30% and 98%. Always guessing the median measured value would err by 18% and 0.05 eV (44%), so both miss our marks. It was noticed afterwards that one measured descent probably counts from a trap at the step's brink. Counted so, r²SCAN+rVV10's median error falls to 0.10 eV (85%), which still misses. Real steps have kinks, at which descent can be easier."], "members": [{"member": "a B step (with a triangular microfacet) of Zr(0001)", "note": "Its own record lists a doubt.", "PBEsol": 1.12, "r²SCAN+rVV10": 1.064, "RPBE": 0.971}, {"member": "an A step (with a square microfacet) of Zr(0001)", "note": "Its own record lists a doubt.", "PBEsol": 0.994, "r²SCAN+rVV10": 0.929, "RPBE": 0.814}], "agreement": {"margin": 0.02, "all methods": {"on_each_member's_sign": {"agree": 2, "disagree": 0}, "on_each_pair's_order": {"agree": 1, "disagree": 0}}, "r²SCAN+rVV10 against PBEsol": {"on_each_member's_sign": {"agree": 2, "disagree": 0}, "on_each_pair's_order": {"agree": 1, "disagree": 0}, "mean_difference": -0.0605, "mean_absolute_difference_as_percent_of_the_mean_size": 5.7, "mean_absolute_difference_in_changes_between_members_as_percent_of_their_mean_size": 7.1}, "RPBE against PBEsol": {"on_each_member's_sign": {"agree": 2, "disagree": 0}, "on_each_pair's_order": {"agree": 1, "disagree": 0}, "mean_difference": -0.165, "mean_absolute_difference_as_percent_of_the_mean_size": 15.6, "mean_absolute_difference_in_changes_between_members_as_percent_of_their_mean_size": 24.6}}}, {"quantity": "Ehrlich–Schwoebel barrier, by exchange, in eV", "methods_and_checks": ["Plane-wave PAW in the DFT code. Sites and paths were searched on a learned potential that was corrected to each member's first method, and were converged in every semilocal one, while any hybrid's values are single points. The steps lie only four to six rows apart, and wider terraces weren't tried. That, the slab's thinness and its k-mesh can each move a small value by a large part of itself. An Ehrlich–Schwoebel barrier is the descent's saddle less that of the terrace's hop. Against 5 measured barriers along steps, r²SCAN+rVV10's median error is 35% (0.27 eV), and against 10 measured Ehrlich–Schwoebel barriers it is 0.15 eV (120% of their mean size), with 0.68 eV the worst. PBEsol's are 39% and 136%, and RPBE's 30% and 98%. Always guessing the median measured value would err by 18% and 0.05 eV (44%), so both miss our marks. It was noticed afterwards that one measured descent probably counts from a trap at the step's brink. Counted so, r²SCAN+rVV10's median error falls to 0.10 eV (85%), which still misses. Real steps have kinks, at which descent can be easier."], "members": [{"member": "a B step (with a triangular microfacet) of Zr(0001)", "note": "Its own record lists a doubt.", "PBEsol": 0.19, "r²SCAN+rVV10": 0.205, "RPBE": 0.313}, {"member": "an A step (with a square microfacet) of Zr(0001)", "note": "Its own record lists a doubt.", "PBEsol": 0.171, "r²SCAN+rVV10": 0.218, "RPBE": 0.455}], "agreement": {"margin": 0.02, "all methods": {"on_each_member's_sign": {"agree": 2, "disagree": 0}, "on_each_pair's_order": {"agree": 0, "disagree": 0, "too_close_to_tell": 1}}, "r²SCAN+rVV10 against PBEsol": {"on_each_member's_sign": {"agree": 2, "disagree": 0}, "on_each_pair's_order": {"agree": 0, "disagree": 0, "too_close_to_tell": 1}, "mean_difference": 0.031, "mean_absolute_difference_as_percent_of_the_mean_size": 17.2, "mean_absolute_difference_in_changes_between_members_as_percent_of_their_mean_size": null}, "RPBE against PBEsol": {"on_each_member's_sign": {"agree": 2, "disagree": 0}, "on_each_pair's_order": {"agree": 0, "disagree": 0, "too_close_to_tell": 1}, "mean_difference": 0.204, "mean_absolute_difference_as_percent_of_the_mean_size": 112.7, "mean_absolute_difference_in_changes_between_members_as_percent_of_their_mean_size": null}}}, {"quantity": "energy at the step's foot, from the terrace, in eV", "methods_and_checks": ["Plane-wave PAW in the DFT code. Sites and paths were searched on a learned potential that was corrected to each member's first method, and were converged in every semilocal one, while any hybrid's values are single points. The steps lie only four to six rows apart, and wider terraces weren't tried. That, the slab's thinness and its k-mesh can each move a small value by a large part of itself. It is negative where the step's foot binds the adatom more strongly than the terrace does. It wasn't checked against measurements."], "members": [{"member": "a B step (with a triangular microfacet) of Zr(0001)", "note": "Its own record lists a doubt.", "PBEsol": -0.294, "r²SCAN+rVV10": -0.37, "RPBE": -0.166}, {"member": "an A step (with a square microfacet) of Zr(0001)", "note": "Its own record lists a doubt.", "PBEsol": -0.478, "r²SCAN+rVV10": -0.56, "RPBE": -0.335}], "agreement": {"margin": 0.02, "all methods": {"on_each_member's_sign": {"agree": 2, "disagree": 0}, "on_each_pair's_order": {"agree": 1, "disagree": 0}}, "r²SCAN+rVV10 against PBEsol": {"on_each_member's_sign": {"agree": 2, "disagree": 0}, "on_each_pair's_order": {"agree": 1, "disagree": 0}, "mean_difference": -0.079, "mean_absolute_difference_as_percent_of_the_mean_size": 20.5, "mean_absolute_difference_in_changes_between_members_as_percent_of_their_mean_size": 3.3}, "RPBE against PBEsol": {"on_each_member's_sign": {"agree": 2, "disagree": 0}, "on_each_pair's_order": {"agree": 1, "disagree": 0}, "mean_difference": 0.135, "mean_absolute_difference_as_percent_of_the_mean_size": 35.1, "mean_absolute_difference_in_changes_between_members_as_percent_of_their_mean_size": 8.2}}}, {"quantity": "adsorption energy at the step's foot, in eV", "methods_and_checks": ["Plane-wave PAW in the DFT code. Sites and paths were searched on a learned potential that was corrected to each member's first method, and were converged in every semilocal one, while any hybrid's values are single points. The steps lie only four to six rows apart, and wider terraces weren't tried. That, the slab's thinness and its k-mesh can each move a small value by a large part of itself. An adsorption energy is from the clean slab and the free atom, and is negative where the atom binds. Against 26 measured adsorption energies of metal atoms, nearly all on metals, r²SCAN+rVV10's median error is 26% (0.53 eV; always guessing the measured median gives 15%), and it binds too strongly in 21. That misses our mark of 10%."], "members": [{"member": "a B step (with a triangular microfacet) of Zr(0001)", "note": "Its own record lists a doubt.", "PBEsol": -5.631, "r²SCAN+rVV10": -5.611, "RPBE": -4.511}, {"member": "an A step (with a square microfacet) of Zr(0001)", "note": "Its own record lists a doubt.", "PBEsol": -5.862, "r²SCAN+rVV10": -5.843, "RPBE": -4.711}], "agreement": {"margin": 0.02, "all methods": {"on_each_member's_sign": {"agree": 2, "disagree": 0}, "on_each_pair's_order": {"agree": 1, "disagree": 0}}, "r²SCAN+rVV10 against PBEsol": {"on_each_member's_sign": {"agree": 2, "disagree": 0}, "on_each_pair's_order": {"agree": 1, "disagree": 0}, "mean_difference": 0.0195, "mean_absolute_difference_as_percent_of_the_mean_size": 0.3, "mean_absolute_difference_in_changes_between_members_as_percent_of_their_mean_size": 0.4}, "RPBE against PBEsol": {"on_each_member's_sign": {"agree": 2, "disagree": 0}, "on_each_pair's_order": {"agree": 1, "disagree": 0}, "mean_difference": 1.14, "mean_absolute_difference_as_percent_of_the_mean_size": 19.8, "mean_absolute_difference_in_changes_between_members_as_percent_of_their_mean_size": 13.4}}}]}